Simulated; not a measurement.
{"formula": "Sr2CaWO6", "space_group": "P2_1/c", "property": "the band gap as a Kohn–Sham gap plus an explicit derivative discontinuity", "method": {"name": "the GLLB-SC potential, starting from the crystal as relaxed in r²SCAN", "program": "GPAW 26.7.0", "run_in": "GLLB-SC", "in_general": "Kuisma and colleagues' potential (2010) models exact exchange, and jumps when an electron is added. It runs self-consistently on the ground state's structure, in any antiferromagnetic order, without spin–orbit coupling. Against measured gaps (Tran and Blaha's list, 2017), at measured cells, ours err by 0.35 eV without bias for 29 common s–p semiconductors. They average 0.8 eV too high for 19 wide-gap insulators, and 0.9 too low for four copper(I) compounds. GPAW gives the levels and the discontinuity, and our own scripts find the band edges. Any check in JDFTx uses pseudopotentials from an atomic solver of our own, since it can't read GPAW's files."}, "structure": {"cell": {"a": 5.759, "b": 5.876, "c": 10.026, "beta": 125.22}, "sites": [["Sr", "4e", 0.2391, 0.0426, 0.7485], ["Ca", "2a", 0, 0, 0], ["W", "2d", 0.5, 0, 0.5], ["O", "4e", 0.1918, 0.1874, 0.4602], ["O", "4e", 0.2691, 0.7325, 0.4524], ["O", "4e", 0.3557, 0.0271, 0.2733]], "relaxed_in": "r²SCAN", "starting_structure": "a measured one from the Crystallography Open Database"}, "values": {"band_gap_in_GLLB-SC_in_eV": 5.57, "excess_of_the_least_direct_gap_over_the_band_gap_in_GLLB-SC_in_eV": 0.04}, "notes_on_the_results": {"notes": ["Band gap in GLLB-SC, by GPAW, on the structure that r²SCAN gave: 5.57 eV, indirect, from the zone-boundary point k = (0.5, 0, −1) to Γ. The least direct gap is 5.61 eV, at Γ. Here k is in the reciprocal axes of the conventional cell.", "The Kohn–Sham levels lie 4.28 eV apart, and the derivative discontinuity raises the empty ones by 1.29 eV.", "Band gap in r²SCAN itself, by our DFT code in the ground state: 3.59 eV, indirect, from a point near k = (0.02, 0.37, 0.22) to Γ."]}, "run_times": {"this_calculation": ["GPAW, GLLB-SC ground state and band-edge search (20 atoms, 36 k-points): 23 min on 16 vCPUs (AMD EPYC)."]}}